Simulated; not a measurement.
{"formula": "BaFeGaAl2", "space_group": "P4/mmm", "property": "relaxed structure and formation energy", "method": {"name": "r²SCAN", "program": "dft", "known_error": "On magnetic metals in our tests, it missed measured formation enthalpies by 0.08 eV per atom and volumes by 2% on average. Its competing phases and elements may have used any of our builds. Put on one zero, their energies agreed within 0.13 meV per atom in nine of ten, but about one magnetic run in fifty ended in another state."}, "notes": ["A learned potential took the relaxation's first steps, and DFT finished it. No distortion of lower symmetry was looked for, except any that an order of spins or orbitals brings, so the crystal may be unstable against one.", "The hull is built from a list of measured and predicted phases of these elements, in the same method. Most of those were relaxed by a learned potential and then loosely by DFT, which in a few left the potential's cell as it was.", "In our tests the cohesive energies of 22 transition metals missed by 0.4 eV per atom on average, and a compound carries its elements' errors in proportion.", "The states at the Fermi level are averaged over about 0.1 eV.", "Our list of phases has no other structure of this formula, so none was compared.", "r²SCAN puts the magnetic metals Cr, Fe and Co too low in energy beside many of their compounds, so one that has been made can seem unstable, most of all where that element is among its competing phases. In our tests, the formation energies of CoSb, Co₂P, Zr₂Co, HfCo₂, FeGe, FeSi and Cr₃Si lay about 0.1 to 0.2 eV per atom above measured ones, but those of Pt's alloys with Cr or Fe (CrPt₃, FePt, FePt₃ and Fe₃Pt) lay about as far below.", "r²SCAN can give a metal moments that are too large, or that the real one lacks, and can choose the wrong order."], "structure": {"cell": {"a": 4.723, "c": 4.745}, "sites": [["Ba", "1a", 0, 0, 0], ["Fe", "1d", 0.5, 0.5, 0.5], ["Ga", "1c", 0.5, 0.5, 0], ["Al", "2e", 0, 0.5, 0.5]], "relaxed_in": "r²SCAN", "before_relaxation": {"source": "a calculated one from the Alexandria database", "space_group": "P4/mmm", "cell": {"a": 4.702, "c": 4.743}, "sites": [["Ba", "1a", 0, 0, 0], ["Fe", "1d", 0.5, 0.5, 0.5], ["Ga", "1c", 0.5, 0.5, 0], ["Al", "2e", 0, 0.5, 0.5]]}}, "values": {"formation_energy_eV_per_atom": -0.207, "energy_above_hull_meV_per_atom": 165, "cohesive_energy_eV_per_atom": 3.55, "band_gap_eV": 0.0, "states_at_fermi_level_per_eV_per_atom": 0.3, "unenhanced_sommerfeld_coefficient_mJ_per_K2_per_mol_of_atoms": 0.71, "density_g_per_cm3": 4.97, "volume_Å3_per_atom": 21.17, "magnetic_order": "antiferromagnetic", "kind_of_order_is_decided_in_this_method": true, "net_moment_μB_per_formula_unit": 0.0, "dimensions_of_bonding": 3, "is_polar": false, "nearest_neighbours_Å": {"Fe–Al": 2.36, "Fe–Ga": 2.37, "Ba–Ga": 3.34}, "neighbours": {"Ba": "4 Ga at 3.34 Å and 8 Al at 3.35 Å [cuboctahedron]", "Fe": "4 Al at 2.36 Å and 2 Ga at 2.37 Å", "Ga": "2 Fe at 2.37 Å (180° apart), 4 Ba at 3.34 Å and 8 Al at 3.35 Å", "Al": "2 Fe at 2.36 Å (180° apart), 4 Al at 3.34 Å, 4 Ba at 3.35 Å and 4 Ga at 3.35 Å"}, "lowest_mixture_of_other_formulas": [{"formula": "BaGaAl", "space_group": "P4/nmm", "share_of_atoms": 0.6, "formation_energy_eV_per_atom": -0.458, "structure_is_from": "Alexandria"}, {"formula": "Fe3Al4", "space_group": "C2/m", "share_of_atoms": 0.28, "formation_energy_eV_per_atom": -0.251, "structure_is_by_analogy": true}, {"formula": "Fe2Al", "space_group": "P-3m1", "share_of_atoms": 0.12, "formation_energy_eV_per_atom": -0.227, "structure_is_from": "Alexandria"}], "energy_above_that_mixture_meV_per_atom": 165}, "notes_on_the_results": {"notes": ["The formation energy is relative to bcc Ba, ferromagnetic bcc Fe, α-Ga and fcc Al."]}, "run_times": {"relaxation_and_ground_state": ["The learned potential PET-OMat, first guess at the structure, which DFT may not use (5 atoms): 9 s on 4 vCPUs (AMD EPYC).", "r²SCAN single point, 20 runs: from 5 s (5 atoms, 5×5×5 k-mesh, spin-polarised) to 20 s (5 atoms, 864 k-points, spin-polarised) on 4 vCPUs (Intel Xeon), summing to 3.9 min.", "r²SCAN single point (10 atoms, 432 k-points, spin-polarised): 11 s on 16 vCPUs (Intel Xeon).", "r²SCAN relaxation, 3 runs (5 atoms, spin-polarised): from 12 s (360 k-points, 5 steps) to 22 s (320 k-points, 6 steps) on 4 vCPUs (Intel Xeon), summing to 54 s.", "r²SCAN relaxation, 2 runs (10 atoms, spin-polarised): 13 s (200 k-points, 5 steps) and 15 s (192 k-points, 6 steps) on 16 vCPUs (Intel Xeon).", "r²SCAN single point with band energies (10 atoms, 432 k-points, bands at 106 k-points, spin-polarised): 14 s on 16 vCPUs (Intel Xeon).", "Together these used 34 vCPU-minutes."]}}